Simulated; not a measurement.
{"formula": "C13H10N4O4", "space_group": "P-1", "property": "relaxed structure and formation energy", "method": {"name": "r²SCAN+rVV10", "program": "dft", "known_error": "On molecular and organic crystals with hydrogen in our tests, none with a Hubbard U, it put 14 formation energies 0.1 eV per atom below their measured enthalpies, and made volumes 5% too small, on average. Its competing phases and elements may have used any of our builds. Put on one zero, their energies agreed within 0.13 meV per atom in nine of ten, but about one magnetic run in fifty ended in another state."}, "notes": ["DFT took every step of the relaxation. No distortion of lower symmetry was looked for, except any that an order of spins or orbitals brings, so the crystal may be unstable against one.", "The hull is built from a list of measured and predicted phases of these elements, in the same method. Most of those were relaxed by a learned potential and then loosely by DFT, which in a few left the potential's cell as it was.", "The formation energy leaves out zero-point energy, which matters with so much hydrogen, and in our tests those of compounds rich in N–H bonds lay 0.06 to 0.19 eV per atom below their measured enthalpies.", "The cohesive energy is relative to free atoms, and not to free molecules.", "An organic compound can lie far above the hull and still keep, since its bonds change only over high barriers.", "The groups are judged by their atoms' distances, and leave out bonds to metals.", "A label such as C1 counts that element's sites, in the structure's order.", "The formation energy is relative to graphite, H₂ molecules, O₂ molecules and N₂ molecules.", "Our list of phases has no other structure of this formula, so none was compared.", "In a crystal of molecules, the gap in r²SCAN+rVV10 was typically 35 to 45% narrower than by G₀W₀ in our tests."], "caution": "Some of these results are doubtful; see the notes after them.", "structure": {"cell": {"a": 7.472, "b": 8.648, "c": 10.096, "alpha": 75.79, "beta": 74.63, "gamma": 76.84}, "sites": [["C", "2i", 0.0333, 0.0718, 0.2389], ["C", "2i", 0.0616, 0.7271, 0.005], ["C", "2i", 0.0794, 0.3, 0.0463], ["C", "2i", 0.1104, 0.9539, 0.8111], ["C", "2i", 0.1269, 0.2002, 0.167], ["C", "2i", 0.1609, 0.854, 0.9329], ["C", "2i", 0.2575, 0.5063, 0.5599], ["C", "2i", 0.2903, 0.5601, 0.6689], ["C", "2i", 0.3187, 0.3465, 0.5427], ["C", "2i", 0.3799, 0.4501, 0.7654], ["C", "2i", 0.3731, 0.7891, 0.0892], ["C", "2i", 0.4075, 0.237, 0.6401], ["C", "2i", 0.4355, 0.2862, 0.7546], ["H", "2i", 0.0721, -0.0065, 0.332], ["H", "2i", 0.0895, 0.6514, 0.1026], ["H", "2i", 0.1559, 0.3972, 0.9918], ["H", "2i", 0.1832, 0.0542, 0.7565], ["H", "2i", 0.2463, 0.6862, 0.6768], ["H", "2i", 0.2969, 0.309, 0.4546], ["H", "2i", 0.3231, 0.6743, 0.1311], ["H", "2i", 0.3633, 0.9875, 0.932], ["H", "2i", 0.4052, 0.4905, 0.8512], ["H", "2i", 0.4594, 0.1124, 0.6283], ["O", "2i", 0.09, 0.7568, 0.4856], ["O", "2i", 0.1399, 0.5742, 0.3601], ["O", "2i", 0.3324, 0.1339, 0.3143], ["O", "2i", 0.3533, 0.3492, 0.1508], ["N", "2i", 0.1565, 0.6197, 0.4623], ["N", "2i", 0.2798, 0.2297, 0.2141], ["N", "2i", 0.3033, 0.886, 0.9808], ["N", "2i", 0.4893, 0.8307, 0.1429]], "relaxed_in": "r²SCAN+rVV10", "before_relaxation": {"source": "a measured one from the Crystallography Open Database", "space_group": "P-1", "cell": {"a": 7.674, "b": 8.575, "c": 10.489, "alpha": 76.28, "beta": 79.46, "gamma": 78.13}, "sites": [["C", "2i", 0.0338, 0.082, 0.2279], ["C", "2i", 0.0599, 0.7334, 0.0108], ["C", "2i", 0.0811, 0.2939, 0.038], ["C", "2i", 0.1116, 0.9431, 0.8228], ["C", "2i", 0.128, 0.2041, 0.1558], ["C", "2i", 0.1593, 0.8512, 0.9412], ["C", "2i", 0.2621, 0.5021, 0.5537], ["C", "2i", 0.2907, 0.558, 0.6588], ["C", "2i", 0.3175, 0.3423, 0.5428], ["C", "2i", 0.3737, 0.4501, 0.7577], ["C", "2i", 0.377, 0.7891, 0.0961], ["C", "2i", 0.4004, 0.2361, 0.6422], ["C", "2i", 0.4274, 0.2873, 0.7512], ["H", "2i", 0.0667, 0.0188, 0.3077], ["H", "2i", 0.0895, 0.6719, 0.0921], ["H", "2i", 0.1459, 0.3749, 0.9904], ["H", "2i", 0.1774, 0.0234, 0.7756], ["H", "2i", 0.2545, 0.6672, 0.6631], ["H", "2i", 0.2991, 0.3072, 0.4698], ["H", "2i", 0.3371, 0.6913, 0.1361], ["H", "2i", 0.3488, 0.9691, 0.9484], ["H", "2i", 0.394, 0.4864, 0.8296], ["H", "2i", 0.4391, 0.1277, 0.6361], ["O", "2i", 0.1164, 0.7557, 0.4628], ["O", "2i", 0.1462, 0.5658, 0.3558], ["O", "2i", 0.3301, 0.1421, 0.3059], ["O", "2i", 0.3576, 0.3454, 0.1398], ["N", "2i", 0.1682, 0.6163, 0.4496], ["N", "2i", 0.284, 0.2315, 0.204], ["N", "2i", 0.3037, 0.8838, 0.9891], ["N", "2i", 0.4994, 0.8299, 0.1436]]}}, "values": {"formation_energy_eV_per_atom": -0.063, "energy_above_hull_meV_per_atom": 418, "cohesive_energy_eV_per_atom": 5.04, "band_gap_eV": 2.05, "gap_is_direct": false, "least_direct_gap_eV": 2.08, "density_g_per_cm3": 1.58, "volume_Å3_per_atom": 9.69, "magnetic_order": "none", "covalent_groups_of_non_metals_per_formula_unit": {"C13H10N4O4": 1}, "dimensions_of_bonding": 0, "is_polar": false, "nearest_neighbours_Å": {"H–N": 1.03, "C–H": 1.08, "O–N": 1.23, "C–N": 1.29}, "neighbours": {"C1, C2, C3, C4, C8, C9, C10 and C12": "1 H at 1.08 Å and 2 C at 1.38 to 1.41 Å (C–C–C 119 to 121°)", "C5, C6, C7 and C13": "2 C at 1.39 to 1.41 Å and 1 N at 1.38 to 1.44 Å", "C11": "1 H at 1.09 Å and 2 N at 1.29 and 1.35 Å (N–C–N 122°)", "H1, H2, H3, H4, H5, H6, H7, H9 and H10": "1 C at 1.08 to 1.09 Å", "H8": "1 N at 1.03 Å, facing 1 N at 2.00 Å (N–H···N 171°)", "O1, O2, O3 and O4": "1 N at 1.23 to 1.24 Å", "N1 and N2": "2 O at 1.23 to 1.24 Å (123° apart) and 1 C at 1.44 Å", "N3": "1 H at 1.03 Å and 2 C at 1.35 and 1.38 Å (C–N–C 124°)", "N4": "2 C at 1.29 and 1.39 Å (117° apart)"}, "lowest_mixture_of_other_formulas": [{"formula": "NH4CH2O2N", "space_group": "Ibam", "share_of_atoms": 0.444, "formation_energy_eV_per_atom": -0.731, "structure_is_from": "the Materials Project"}, {"formula": "C", "share_of_atoms": 0.363}, {"formula": "NH4HCO3", "space_group": "Pccn", "share_of_atoms": 0.161, "formation_energy_eV_per_atom": -0.965, "structure_is_from": "the Materials Project"}, {"formula": "N2", "space_group": "P4_2/mnm", "share_of_atoms": 0.032, "formation_energy_eV_per_atom": -0.047, "structure_is_from": "the Materials Project"}], "energy_above_that_mixture_meV_per_atom": 418}, "measured": ["Measured at an unlisted temperature: a = 7.674 Å, b = 8.575 Å, c = 10.489 Å, α = 76.28°, β = 79.46° and γ = 78.13° (Journal of the American Chemical Society, 1997; COD 4117082). The relaxed volume is 7.6% smaller. In the measured cell, the relaxed fractional coordinates put every atom within 0.30 Å of its measured place. One C atom's 2 nearest C in the measured crystal lie at a mean of 1.37 Å, and in the relaxed one the same atoms lie at a mean of 1.41 Å. Either the calculation or the measurement may be at fault, since published coordinates are often much less sure than the cell."], "notes_on_the_results": {"notes": ["Its volume ends 8% smaller than in the measured structure from which it began. The calculation leaves out thermal and zero-point expansion.", "The strongest bonds, judged by their lengths, form separate C₁₃H₁₀O₄N₄ groups, and the shortest contact between those is H–N at 2.00 Å. Between atoms other than H it is O–N at 3.01 Å.", "Started from a learned potential's guess instead, DFT ends with 60 of the 62 atoms over 0.15 Å from the places that are given, by up to 0.79 Å for O, in a cell that is strained by up to 13%. That is 22 meV lower for all 62 atoms together, though on another k-mesh.", "No moments survive from a start with parallel spins.", "The band gap is indirect, from a point near k = (0.39, −0.21, 0) to the zone-boundary point k = (0.5, 0.5, 0). At their nearest, the two edges' k-points lie 0.26 Å⁻¹ apart. The least direct gap lies at the zone-boundary point k = (0.5, 0.5, 0). Here k is in the reciprocal axes of the conventional cell."]}, "run_times": {"relaxation_and_ground_state": ["The learned potential PET-MAD, first guess at the structure, which DFT may not use (62 atoms): 1.8 min on 4 vCPUs (AMD EPYC).", "r²SCAN+rVV10 single point, 2 runs (62 atoms, 18 k-points, spin-polarised): 11 to 13 s each on 16 vCPUs (AMD EPYC).", "r²SCAN+rVV10 relaxation, 7 runs (62 atoms): from 11 s (18 k-points, 2 steps) to 37 s (18 k-points, 10 steps) on 16 vCPUs, summing to 2.5 min.", "r²SCAN+rVV10 single point with band energies, 2 runs (62 atoms, 18 k-points): 16 s (bands at 38 k-points) and 25 s (bands at 78 k-points) on 16 vCPUs (AMD EPYC).", "Together these used 64 vCPU-minutes."]}}